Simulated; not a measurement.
{"formula": "CsIn2NpI6", "space_group": "R3", "property": "band gap", "method": {"name": "HSE06, without phonons or spin–orbit coupling", "program": "dft", "known_error": "We have no test on such magnets, and in our tests on four magnetic dioxides of actinides HSE06 missed the measured gap by 0.3 eV on average."}, "notes": ["The least direct gap is taken within one spin.", "Spin–orbit coupling, which is left out, splits a partly filled f shell, and may change this gap markedly.", "Coordinates of k are in the reciprocal axes of the conventional cell.", "The remaining notes are on the crystal's structure and ground state.", "A partly filled 5f shell has several states in r²SCAN, and a calculation can end in one that is up to 0.1 eV per atom above the lowest, with another gap and another ranking of the magnetic orders.", "The ground state's moments on neptunium are the spins alone, without the orbital moments that spin–orbit coupling brings. The real moments on neptunium, and their order, may be quite different, or they may vanish.", "r²SCAN puts the filled 5f levels of neptunium too high and the empty ones too low, so the real gap may be much wider than r²SCAN's, as it was by 1.5 to 2 eV in our tests of three dioxides.", "r²SCAN+rVV10 can choose the wrong magnetic order, or give one to a crystal that really has none."], "caution": "The crystal's structure or ground state is in some doubt; see the notes after the results.", "values": {"band_gap_eV": 2.67, "gap_type": "indirect", "valence_top_at": "Γ", "conduction_bottom_at": "zone-boundary point k = (0.5, 0, 0.5)", "least_direct_gap_eV": 2.77, "least_direct_gap_at": "Γ", "band_gap_with_spin_orbit_eV": null}, "structure": {"cell": {"a": 8.633, "c": 22.414}, "sites": [["Cs", "3a", 0, 0, 0], ["In", "3a", 0, 0, 0.2022], ["In", "3a", 0, 0, 0.726], ["Np", "3a", 0, 0, 0.5293], ["I", "9b", 0.0519, 0.3576, 0.1175], ["I", "9b", 0.0939, 0.7359, 0.2862]], "relaxed_in": "r²SCAN+rVV10", "starting_structure": "a calculated one from the Alexandria database"}, "ground_state": {"method": "r²SCAN+rVV10", "program": "dft", "energy_above_hull_meV_per_atom": 75, "band_gap_eV": 1.59, "band_gap_with_spin_orbit_eV": 1.71, "magnetic_order": "ferromagnetic", "kind_of_order_is_decided_in_this_method": false}, "notes_on_the_results": {"notes": ["Both edges belong to the majority spin.", "HSE06 with spin–orbit coupling isn't set up here for magnets. The change that the coupling makes in r²SCAN+rVV10 would leave a gap of 2.78 eV, but what it does to this partly filled shell there needn't hold in HSE06.", "The remaining notes are on the crystal's structure and ground state.", "The magnetic order is undecided, since the lowest states are too close to rank with confidence. The spins lie 8.6 Å or more apart and hardly couple, so they would be paramagnetic at all but the lowest temperatures.", "The gap depends on the order: in r²SCAN+rVV10 and on the same k-points, another state, with opposed spins and no net moment, has a gap that is 0.06 eV wider."]}, "run_times": {"this_property": ["HSE06 single point with band energies, 2 runs (10 atoms, 16 k-points, bands at 2 k-points, spin-polarised): 6.8 to 8.1 min each on 16 vCPUs (Intel Xeon).", "PBEsol+U single point, 2 runs (10 atoms, 9 k-points, spin-polarised): 15 to 48 s each on 4 vCPUs (Intel Xeon).", "PBEsol+U search for the lowest filling of the orbitals (10 atoms, 9 k-points, spin-polarised, light settings): 39 s on 4 vCPUs (Intel Xeon).", "Together these used 4.1 vCPU-hours."]}}